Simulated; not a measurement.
{"formula": "EuSbO4", "space_group": "P2_1/c", "property": "band gap and magnetic moments under pressure", "method": {"name": "r²SCAN, from cells of slightly less and more volume with the shape and atoms relaxed, at 0 K", "program": "dft", "known_error": "In our tests of r²SCAN on nine mostly stiff crystals without moments, the gap's dE/d ln V was on average 1.0 eV from the measured one and its dE/dP 7 meV per GPa, though a soft crystal's error per GPa can be many times that, and those tests say nothing of a magnet's slopes."}, "notes": ["The slopes leave out spin–orbit coupling, which can change them.", "The remaining notes are on the crystal's structure and ground state.", "r²SCAN puts Eu's filled 4f levels too high, which narrows the gap of a compound of divalent Eu or closes it, and its volume can be 5% too small. It also binds trivalent Eu too weakly, by about 0.6 eV for each Eu atom beyond its usual error, in our test against measurement.", "Beside the open 4f shell of trivalent Ce, Eu or Yb, the gap in r²SCAN usually opens at the 4f levels, and was 4 to 8 times too narrow in our tests on five oxides.", "r²SCAN can choose the wrong magnetic order, or give one to a crystal that really has none."], "caution": "The crystal's structure or ground state is in some doubt; see the notes after the results.", "values": {"gap_slope_with_pressure_meV_per_GPa": 8.3, "gap_slope_with_log_volume_eV": -1.24, "least_direct_gap_slope_with_log_volume_eV": -1.18, "log_moment_slope_with_log_volume": 0.14, "hydrostatic_bulk_modulus_GPa": 150}, "structure": {"cell": {"a": 7.652, "b": 5.416, "c": 7.578, "beta": 99.72}, "sites": [["Eu", "4e", 0.1444, 0.228, 0.3958], ["Sb", "4e", 0.3371, 0.7316, 0.1959], ["O", "4e", 0.12, 0.519, 0.1708], ["O", "4e", 0.1683, 0.5006, 0.6274], ["O", "4e", 0.331, 0.6334, 0.9418], ["O", "4e", 0.4393, 0.0878, 0.8036]], "relaxed_in": "r²SCAN", "starting_structure": "a calculated one from the Materials Project"}, "ground_state": {"method": "r²SCAN", "program": "dft", "energy_above_hull_meV_per_atom": 0, "band_gap_eV": 0.54, "band_gap_with_spin_orbit_eV": 0.51, "magnetic_order": "ferromagnetic", "kind_of_order_is_decided_in_this_method": false}, "notes_on_the_results": {"notes": ["With 2% less and more volume (steps of 0.02 in ln V), and the shape and atoms relaxed, in the same magnetic order, the pressure changes by +3.15 and −2.85 GPa, which is a bulk modulus of 150 GPa. Each 1% of volume changes a by 0.48%, b by 0.26% and c by 0.30%, and the angles too.", "The r²SCAN gap changes by +24 meV when squeezed and by −26 meV when stretched, so dE/d ln V is −1.24 eV and dE/dP is 8.3 meV per GPa.", "The least direct gap changes by +23 meV when squeezed and by −24 meV when stretched, so its dE/d ln V is −1.18 eV and its dE/dP is 7.8 meV per GPa.", "The integral of the spin density's size, which is 1.05 μB per atom, changes by −0.26% when squeezed and by +0.28% when stretched, so d ln m/d ln V is 0.14. The net moment doesn't change.", "The remaining notes are on the crystal's structure and ground state.", "Its Eu has a moment of about 6 μB, which marks it as trivalent, or nearly so. The real trivalent ion has no moment in its ground state, since its orbital moment, which is left out here, cancels its spin. r²SCAN also puts its one empty majority-spin 4f level at or just above the Fermi level, which closes any real gap or makes it far too narrow.", "The magnetic order is undecided, since the lowest states are too close to rank with confidence."]}, "run_times": {"this_property": ["r²SCAN relaxation in a fixed cell, 7 runs (24 atoms, 120 k-points, spin-polarised): from 39 s (2 steps) to 76 s (5 steps) on 16 vCPUs (AMD EPYC), summing to 6.8 min.", "r²SCAN single point with band energies, 3 runs (24 atoms, 120 k-points, spin-polarised): from 32 s (bands at 54 k-points) to 33 s (bands at 61 k-points) on 16 vCPUs (AMD EPYC), summing to 98 s.", "Together these used 2.3 vCPU-hours."]}}